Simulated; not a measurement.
{"material": "amorphous Ti₄₄Si₃₃Ta₂₃ oxide", "family": "optical oxide films and glasses", "design": {"base": "Ti", "second": "Si", "second_percent": 33, "third": "Ta", "third_percent": 23, "fourth": null, "fourth_percent": 0}, "nominal_atomic_percent": {"O": 67.9, "Si": 10.59, "Ta": 7.38, "Ti": 14.13}, "method": "One cell of this glass, which learned potentials quenched from the melt and DFT then relaxed. One cell's values scatter about the glass's. Springs kept the hot anions from pairing. So fast a quench leaves more disorder than a real glass has, and the composition may really crystallise or unmix. VASP then calculated the cells in r²SCAN+rVV10 at one k-point, without spin. A learned potential proposes how the ions follow a strain or a field, and directions in which it slides are pinned. That can leave one cell's modulus a fifth too high. The moduli are Voigt's averages, an upper bound. Neighbours are counted within 1.32 times the cation's usual distance to its three nearest anions, and their means are over the cations. The mean bond length averages each kind of bond's median. The formation energy is from the elements' crystals and molecules, with no correction. The electrons' responses are plain r²SCAN's. The spectrum is of independent electrons on a finer mesh, with the empty bands raised by HSE06's shift. Tauc's line is fitted where α is 30,000 to 200,000 per cm, and no gap is given where it ends well below the cells' lowest transitions. The index is at 633 nm, from ε∞ in a finite field, with that spectrum's dispersion.", "check_against_measurements": {"summary": "Against measurements on dense films and bulk glasses of oxides and oxynitrides, this method's mean error, and its root-mean-square error in a change, were: density 1% low and 5% (45 cases); Young's modulus 18% low and 21% (29 cases); index 1% high and 3% (34 cases); dielectric constant κ 3% low and 37% (76 cases); Tauc gap 13% low and 23% (31 cases, and 1 with no value). Over amorphous materials of all sorts, they were 1% high and 2% for 50 bond lengths, and 1% high and 13% for 53 coordination numbers. No formation energy or thermal conductivity was compared.", "properties": {"density": {"bar": "met", "least_change_taken_as_resolved": "12%"}, "Young's modulus": {"bar": "missed, with an error in a change of 21% (23% among films), against a bar of 11% and 64% for predicting no change", "least_change_taken_as_resolved": "26%"}, "refractive index": {"bar": "missed, with an error in a change of 4.1% among films, against a bar of 3.5% and 19% for predicting no change", "least_change_taken_as_resolved": "7%"}, "dielectric constant κ": {"bar": "missed, with an error in a change of 37% (45% among films), against a bar of 15% and 90% for predicting no change", "least_change_taken_as_resolved": "57%"}, "Tauc gap": {"bar": "missed, with an error in a change of 23%, against a bar of 9% and 39% for predicting no change", "least_change_taken_as_resolved": "26%"}, "mean bond length": {"bar": "missed, with an error in a change of 2.7% among films, against a bar of 2% and 22% for predicting no change", "least_change_taken_as_resolved": "4%"}, "mean coordination number": {"bar": "missed, with an error in a change of 13% (15% among films), against a bar of 10% and 69% for predicting no change", "least_change_taken_as_resolved": "17%"}}}, "atoms_in_the_cell": {"O": 70, "Si": 11, "Ta": 8, "Ti": 14}, "density_g_per_cm3": 4.171, "youngs_modulus_gpa": 81.409, "mean_coordination": 4.697, "mean_bond_length_angstrom": 1.807, "formation_energy_ev_per_atom": -3.092, "static_dielectric_constant": 11.735, "refractive_index": 1.944, "tauc_gap_ev": 4.57, "bulk_modulus_gpa": 53.979, "shear_modulus_gpa": 32.599, "electronic_dielectric_constant": 3.631, "hse06_gap_between_levels_at_gamma_ev": 4.645, "failures": [], "structure_from_the_learned_potential": {"cubic_cell_side_angstrom": 11.25, "positions_angstrom": {"O": [[6.738, 8.745, 6.466], [5.177, 2.527, 5.843], [8.275, 1.734, 4.646], [6.837, 8.947, 3.803], [1.37, 10.43, 5.157], [4.761, 2.943, 10.144], [1.773, 1.944, 4.391], [9.448, 1.487, 2.27], [7.239, 3.844, 5.524], [0.878, 2.86, 6.822], [7.501, 7.538, 8.628], [0.26, 7.108, 9.315], [6.707, 3.484, 3.074], [10.13, 7.478, 1.918], [10.693, 1.001, 4.533], [7.272, 8.36, 0.831], [3.955, 1.126, 0.511], [9.705, 4.03, 0.614], [11.069, 7.594, 6.94], [1.191, 3.505, 0.746], [1.335, 9.973, 7.82], [8.251, 10.94, 7.107], [0.12, 10.138, 2.55], [0.919, 4.273, 9.48], [7.586, 10.106, 9.644], [2.026, 7.976, 2.035], [0.219, 10.437, 10.778], [11.104, 3.539, 3.329], [6.273, 10.751, 1.532], [1.785, 1.834, 9.713], [7.939, 5.669, 1.511], [9.947, 3.719, 5.727], [6.054, 4.025, 8.177], [2.431, 6.212, 7.628], [3.62, 10.756, 6.434], [9.335, 5.746, 7.705], [5.335, 8.741, 10.018], [4.63, 7.841, 5.089], [8.555, 10.669, 3.706], [9.914, 9.217, 8.669], [10.874, 0.87, 8.445], [10.227, 1.634, 11.211], [4.554, 8.758, 2.684], [5.939, 6.484, 3.314], [9.838, 3.284, 8.92], [5.203, 1.414, 3.152], [3.576, 9.594, 0.52], [2.756, 8.355, 9.458], [5.367, 5.498, 10.212], [2.468, 8.339, 6.424], [2.98, 10.97, 2.915], [5.988, 0.327, 8.099], [2.815, 5.232, 10.944], [4.923, 4.709, 1.344], [4.203, 7.113, 0.726], [6.282, 0.237, 5.328], [4.286, 5.198, 5.814], [8.094, 1.312, 9.346], [9.468, 6.411, 5.099], [6.959, 6.047, 6.471], [0.262, 5.853, 0.348], [0.234, 7.892, 4.351], [3.736, 10.846, 9.564], [3.814, 1.75, 7.921], [7.326, 3.682, 10.491], [5.011, 7.175, 7.705], [9.31, 8.978, 5.524], [9.082, 6.987, 10.446], [9.075, 10.315, 1.073], [0.691, 1.156, 1.902]], "Si": [[10.349, 7.729, 5.498], [9.264, 0.88, 3.731], [4.284, 5.612, 0.167], [6.563, 7.37, 7.327], [2.225, 9.94, 6.429], [5.916, 4.017, 9.781], [5.506, 7.968, 3.776], [1.288, 4.771, 10.965], [3.512, 8.3, 1.532], [3.823, 9.336, 10.122], [7.524, 0.047, 8.536]], "Ta": [[7.698, 10.023, 5.516], [4.55, 0.184, 1.934], [3.584, 1.481, 9.764], [0.373, 2.661, 8.575], [1.357, 0.345, 3.631], [9.615, 6.103, 0.707], [10.891, 2.855, 1.6], [6.47, 2.207, 4.458]], "Ti": [[5.76, 4.397, 6.464], [8.775, 5.119, 6.149], [7.642, 9.671, 1.993], [3.778, 6.847, 6.43], [0.048, 2.772, 5.078], [11.181, 10.434, 8.954], [6.427, 5.079, 2.297], [4.862, 0.786, 6.766], [8.867, 2.663, 10.264], [0.331, 8.333, 2.634], [7.092, 8.5, 10.214], [9.911, 7.321, 8.615], [1.586, 7.649, 8.129], [10.62, 11.223, 0.901]]}}, "structure_relaxed_by_dft": {"cubic_cell_side_angstrom": 11.218, "positions_angstrom": {"O": [[6.681, 8.753, 6.473], [5.156, 2.511, 5.836], [8.245, 1.738, 4.608], [6.831, 8.915, 3.805], [1.371, 10.378, 5.134], [4.735, 2.964, 10.071], [1.783, 1.943, 4.407], [9.448, 1.48, 2.245], [7.201, 3.84, 5.474], [0.873, 2.864, 6.845], [7.48, 7.499, 8.593], [0.248, 7.042, 9.301], [6.655, 3.461, 3.032], [10.036, 7.533, 1.937], [10.671, 1.004, 4.521], [7.273, 8.295, 0.822], [4.009, 1.091, 0.47], [9.705, 4.052, 0.618], [11.043, 7.561, 6.921], [1.241, 3.568, 0.815], [1.328, 9.951, 7.792], [8.23, 10.927, 7.106], [0.121, 10.128, 2.547], [0.846, 4.265, 9.517], [7.572, 10.057, 9.626], [2.027, 7.951, 2.021], [0.25, 10.412, 10.75], [11.064, 3.551, 3.348], [6.304, 10.68, 1.497], [1.77, 1.835, 9.712], [7.906, 5.643, 1.524], [9.887, 3.652, 5.741], [6.14, 4.011, 8.152], [2.399, 6.139, 7.594], [3.631, 10.686, 6.416], [9.299, 5.721, 7.675], [5.31, 8.727, 9.96], [4.607, 7.813, 5.076], [8.547, 10.632, 3.698], [9.882, 9.173, 8.653], [10.804, 0.861, 8.438], [10.263, 1.675, 11.163], [4.546, 8.787, 2.68], [5.891, 6.471, 3.272], [9.754, 3.289, 8.887], [5.217, 1.337, 3.132], [3.57, 9.582, 0.505], [2.727, 8.306, 9.442], [5.371, 5.514, 10.16], [2.455, 8.284, 6.418], [2.971, 10.951, 2.888], [5.962, 0.362, 8.126], [2.794, 5.308, 10.854], [4.872, 4.678, 1.301], [4.236, 7.113, 0.738], [6.262, 0.24, 5.336], [4.266, 5.152, 5.773], [8.076, 1.298, 9.38], [9.484, 6.35, 5.059], [6.942, 6.049, 6.405], [0.268, 5.908, 0.409], [0.251, 7.884, 4.33], [3.675, 10.806, 9.483], [3.754, 1.766, 7.859], [7.292, 3.677, 10.531], [4.976, 7.117, 7.677], [9.268, 8.92, 5.521], [9.05, 6.957, 10.415], [9.075, 10.287, 1.052], [0.723, 1.177, 1.885]], "Si": [[10.328, 7.691, 5.476], [9.246, 0.882, 3.711], [4.271, 5.625, 0.136], [6.529, 7.352, 7.293], [2.224, 9.889, 6.409], [5.919, 4.021, 9.751], [5.491, 7.955, 3.766], [1.278, 4.813, 10.971], [3.51, 8.29, 1.526], [3.796, 9.312, 10.068], [7.506, 0.052, 8.539]], "Ta": [[7.676, 10.003, 5.507], [4.561, 0.114, 1.892], [3.575, 1.482, 9.716], [0.336, 2.654, 8.591], [1.353, 0.347, 3.624], [9.577, 6.114, 0.734], [10.893, 2.874, 1.608], [6.432, 2.187, 4.434]], "Ti": [[5.746, 4.385, 6.448], [8.748, 5.087, 6.118], [7.666, 9.606, 1.982], [3.749, 6.796, 6.395], [0.073, 2.781, 5.085], [11.152, 10.394, 8.927], [6.372, 5.05, 2.264], [4.838, 0.779, 6.765], [8.836, 2.674, 10.268], [0.326, 8.321, 2.612], [7.059, 8.454, 10.183], [9.863, 7.284, 8.598], [1.569, 7.579, 8.117], [10.62, 11.209, 0.895]]}}, "run_times": ["melt and quench on the learned potential PET-MAD-S 1.6, 5 runs (96 to 103 atoms): 7,433 to 8,847 s each on 4 vCPUs (AMD EPYC).", "r²SCAN+rVV10 relaxation in VASP, 6 runs (96 to 103 atoms): 530 to 3,626 s each on 16 vCPUs (AMD EPYC, Intel Xeon).", "r²SCAN response to a field in VASP, 4 runs (99 to 103 atoms): 1,497 to 1,653 s each on 16 vCPUs (AMD EPYC, Intel Xeon).", "r²SCAN+rVV10 force constants in VASP, 4 runs (99 to 103 atoms): 579 to 944 s each on 16 vCPUs (AMD EPYC, Intel Xeon).", "r²SCAN+rVV10 elastic constants in VASP, 5 runs (96 to 103 atoms): 806 to 1,267 s each on 16 vCPUs (AMD EPYC, Intel Xeon).", "HSE06 levels in VASP, 4 runs (99 to 103 atoms): 146 to 345 s each on 16 vCPUs (AMD EPYC, Intel Xeon).", "r²SCAN optical spectrum in VASP, 4 runs (99 to 103 atoms): 466 to 949 s each on 16 vCPUs (AMD EPYC, Intel Xeon).", "melt and quench on the learned potential PET-MAD-S 1.6 (with VASP's single points, to correct its pressure) (100 atoms): 5,406 s on 4 vCPUs (AMD EPYC).", "r²SCAN response to a field in VASP (again, by damped steps, as the Born charges had missed their sum rule) (100 atoms): 1,855 s on 16 vCPUs (Intel Xeon).", "r²SCAN+rVV10 elastic constants in VASP, with no result: 998 s on 16 vCPUs (AMD EPYC)."]}